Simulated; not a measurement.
{"formula": "KAg3VTe4", "space_group": "R3m", "property": "band gap", "method": {"name": "HSE06, without phonons or spin–orbit coupling", "program": "dft", "known_error": "In our tests HSE06 left no gap in two magnets that are measured to have one of about 1 eV or more."}, "notes": ["The calculation keeps the crystal's symmetry, so it could miss a gap that needs orbitals or charges to order, or atoms to pair.", "The remaining notes are on the crystal's structure and ground state.", "r²SCAN+rVV10 can give a metal moments that are too large, or that the real one lacks, and can choose the wrong order."], "caution": "The crystal's structure or ground state is in some doubt; see the notes after the results.", "structure": {"cell": {"a": 9.807, "c": 10.077}, "sites": [["K", "3a", 0, 0, 0], ["Ag", "9b", 0.1547, 0.8453, 0.4445], ["V", "3a", 0, 0, 0.6187], ["Te", "3a", 0, 0, 0.3567], ["Te", "9b", 0.1406, 0.8594, 0.7201]], "relaxed_in": "r²SCAN+rVV10", "starting_structure": "a calculated one from the Open Quantum Materials Database"}, "values": {"band_gap_eV": 0.0}, "ground_state": {"method": "r²SCAN+rVV10", "program": "dft", "energy_above_hull_meV_per_atom": 117, "band_gap_eV": 0.0, "band_gap_with_spin_orbit_eV": 0.0, "magnetic_order": "ferromagnetic"}, "notes_on_the_results": {"notes": ["It isn't counted as a half-metal in HSE06: the minority spin has a gap of 2.39 eV, but the Fermi level lies at or beyond its lower edge.", "The remaining notes are on the crystal's structure and ground state.", "The crystal's relaxation moved far from the starting structure.", "The crystal's relaxation began in space group P-43m with 9 atoms in the primitive cell, and didn't keep that symmetry."]}, "run_times": {"this_property": ["HSE06 single point with band energies, 2 runs (9 atoms, 54 k-points, bands at 5 k-points, spin-polarised): 2.0 to 2.1 min each on 16 vCPUs (Intel Xeon).", "PBEsol+U single point, 4 runs (9 atoms, 3×3×3 k-mesh, spin-polarised): 12 to 21 s each on 4 vCPUs (Intel Xeon), summing to 59 s.", "PBEsol+U search for the lowest filling of the orbitals (9 atoms, 3×3×3 k-mesh, spin-polarised, light settings): 55 s on 4 vCPUs (Intel Xeon).", "Together these used 73 vCPU-minutes."]}}